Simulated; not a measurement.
{"formula": "Cs2CeSnSe4", "space_group": "P2/m", "property": "Bader charges", "method": {"name": "r²SCAN+rVV10, with Bader's analysis of the density", "program": "our DFT code", "known_error": "In our tests on over 100 crystals, our DFT code's and VASP's mean charges of an element differed by 0.01 e in the median, and by about 0.3 e at most, in perchlorates, where our DFT code's match a calculation with all the electrons."}, "notes": ["Sites are numbered by element in the order of the structure's list, and are given only where an element's atoms differ by 0.05 e or more.", "A Bader charge is not an oxidation state: in a salt it's usually smaller, and in an alloy it also counts how the atoms share the space.", "Our own script averages the atoms' charges, and gives any maximum of the density on a bond between two like atoms of a non-metal or metalloid to those atoms.", "The values leave out spin–orbit coupling.", "The remaining notes are on the crystal's structure and ground state.", "r²SCAN leaves the 4f electron of trivalent Ce at the Fermi level, which can make an insulator a metal. A partly filled 4f shell has several states in r²SCAN, and a calculation can end in one that is up to 0.1 eV per atom above the lowest.", "The ground state's two gaps alone don't show whether spin–orbit coupling has inverted the bands.", "With spin–orbit coupling a gap in r²SCAN+rVV10 is usually too narrow, unless the bands are inverted, so it needn't be nearer the real one than the gap without."], "caution": "The crystal's structure or ground state is in some doubt; see the notes after the results.", "values": {"mean_charges_e": {"Cs": 0.77, "Ce": 1.84, "Sn": 0.99, "Se": -1.09}, "charges_of_unlike_sites_e": {"Se1": -1.12, "Se2": -1.07}, "mean_basin_volumes_Å3": {"Cs": 38.3, "Ce": 20.2, "Sn": 24.1, "Se": 37.0}}, "structure": {"cell": {"a": 7.569, "b": 4.33, "c": 8.55, "beta": 106.51}, "sites": [["Cs", "1a", 0, 0, 0], ["Cs", "1e", 0.5, 0.5, 0], ["Ce", "1f", 0, 0.5, 0.5], ["Sn", "1g", 0.5, 0, 0.5], ["Se", "2m", 0.2203, 0, 0.6859], ["Se", "2n", 0.2558, 0.5, 0.3132]], "relaxed_in": "r²SCAN+rVV10", "starting_structure": "a calculated one from the Alexandria database"}, "ground_state": {"method": "r²SCAN+rVV10", "program": "our DFT code", "energy_above_hull_meV_per_atom": 72, "magnetic_order": "none"}, "notes_on_the_results": {"notes": ["The remaining notes are on the crystal's structure and ground state.", "In r²SCAN+rVV10, a gap as narrow as this crystal's is often half the real one, or less.", "Its Ce comes out tetravalent, with no moment, which is doubtful in a compound without N, O, F or Cl: in our tests Ce was trivalent in all 30 such compounds that had a gap and a measured structure, though most of their formulas ask for that. So the real crystal, if it exists, may have moments on Ce, and then a narrower gap or none, whatever the method's usual error."]}, "run_times": {"this_property": ["Our DFT code, r²SCAN+rVV10 single point with Bader charges (8 atoms, 144 k-points): 52 s on 4 vCPUs (Intel Xeon)."]}}